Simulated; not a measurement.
{"formula": "LiSn2BrCl4", "space_group": "C2/m", "property": "point defect", "of": {"defect": "Br vacancy"}, "method": {"name": "r²SCAN+rVV10 supercell at one k-point, searched from several starting structures in PBEsol, corrected for its size, and set against HSE06's band edges", "program": "VASP 6.6.1, with our DFT code for the band edges and the permittivity, and pydefect 0.10.1 for the correction", "known_error": "Seven anion vacancies' levels were 0.6 eV from measured ones on average; formation energies were 0.5 eV off for Schottky and Frenkel pairs, nearly all in halides, and a like calculation of neutral oxygen vacancies was 0.8 eV off."}, "notes": ["Charges from +1 to −1 were calculated, in a supercell of 48 atoms whose images lie 10.3 Å apart. There, at one mean-value k-point, away from Γ, VASP relaxed seven defect structures with PBEsol, and then, with r²SCAN+rVV10, the best at each charge that the defect held. A relaxation stops, often at its first step in the second functional, once it is predicted to gain under 4 meV more in the first or 8 meV in the second, and that gain is counted. One that runs out of steps may have up to 50 meV left. The size correction (after Kumagai and Oba) uses a static permittivity taken as 16 to over 200 by axis. In our DFT code's perturbation theory with r²SCAN a polar vibration is imaginary, at 20i cm⁻¹, so the crystal has no static permittivity of its own, and that vibration is taken as real and very soft.", "The remaining notes are on the crystal's structure and ground state.", "The gap of a halide in r²SCAN+rVV10 is typically 25 to 35% too narrow, by our tests.", "With spin–orbit coupling a gap in r²SCAN+rVV10 is usually too narrow, so it needn't be nearer the real one than the gap without."], "caution": "Some of these results are doubtful; see the notes after them.", "values": {"host_band_gap_eV": 3.43, "stable_charges": [1, -1], "transition_levels": [{"charges": "+1/-1", "above_valence_band_eV": 2.29, "below_conduction_band_eV": 1.14}], "formation_energy_with_fermi_level_at_valence_band_top_eV": {"+1": -1.34, "0": 1.17, "-1": 3.24}, "formation_energy_with_fermi_level_in_mid_gap_eV": 0.37, "growth_for_these_energies": {"favours_the_defect": "most", "chemical_potentials_from_elements_at_0_K_eV": {"Br": -1.29}, "in_equilibrium_with": ["the phases into which the crystal would decompose, in its place", "elemental Sn", "solid SnCl₂ from the Materials Project", "solid SnBrCl from OQMD"]}, "opposite_growth": {"chemical_potentials_from_elements_at_0_K_eV": {"Br": -1.08}, "in_equilibrium_with": ["the phases into which the crystal would decompose, in its place", "Br₂ gas at 1000 K and 1 bar"], "adds_to_formation_energy_eV": 0.21}, "capture_of_a_carrier": {"charge_before": -1, "captures": "hole", "zero_phonon_line_eV": 2.07, "relaxation_energy_eV": 0.74, "mean_phonon_energy_meV": 17, "huang_rhys_factor": 43.0, "classical_barrier_to_nonradiative_capture_eV": 0.6, "emission_peak_if_radiative_eV": 1.33, "emission_width_at_300_K_eV": 0.47}}, "structure": {"cell": {"a": 12.23, "b": 3.956, "c": 8.868, "beta": 114.95}, "sites": [["Li", "2a", 0, 0, 0], ["Sn", "4i", 0.1904, 0, 0.7324], ["Br", "2d", 0, 0.5, 0.5], ["Cl", "4i", 0.1619, 0, 0.297], ["Cl", "4i", 0.3805, 0, 0.0549]], "relaxed_in": "r²SCAN+rVV10", "starting_structure": "a calculated one from the Alexandria database"}, "ground_state": {"method": "r²SCAN+rVV10", "program": "our DFT code", "energy_above_hull_meV_per_atom": 35, "magnetic_order": "none"}, "notes_on_the_results": {"notes": ["By its imaginary polar vibration the perfect crystal would distort at 0 K, and these numbers are for the undistorted form.", "Aligned by the mean electrostatic potential, HSE06's valence-band top lies 0.31 eV below r²SCAN+rVV10's, and its conduction-band bottom 0.16 eV above r²SCAN+rVV10's, whose gap is 2.95 eV with the supercell's settings. These values leave out spin–orbit coupling, which narrows the ground state's gap by 0.11 eV. Unless it is said below, a deep level stays put while those edges move, so its depth changes by that edge's shift.", "The level (+1/−1) takes more than one electron at once (negative U), and there the charge 0 lies 0.22 eV higher.", "At a charge of +1, its 4 nearest Sn (at first 3.09 Å away) move about 0.15 Å outwards, and its 8 nearest Cl (at first 3.58 to 3.75 Å away) move by under 0.05 Å on average. At a charge of −1, one Sn atom nearby moves 1.0 Å towards the site, and then has 1 Br at 2.82 Å, 3 Cl at 2.90 to 3.25 Å and 1 Sn at 3.08 Å, while 3 other Sn atoms move 0.7 to 0.9 Å towards the site.", "These energies put the crystal 35 meV per atom above its competing phases of other formulas, so it is taken as level with them, which narrows the chemical potentials' range or fixes them.", "At a charge of −1 the defect can capture a hole from the valence-band top, which frees 2.07 eV. The atoms then move, by 5.4 amu^½ Å in mass-weighted distance, and give 0.74 eV to phonons, so the emission peaks at 1.33 eV. Of that relaxation, 0.37 eV is the correction for the cell's size, mostly for the ions' polarisation beyond it. The motion and its forces are only those within the cell. By the forces that set off that motion, the phonons' mean energy is 17 meV, and so the Huang–Rhys factor is 43. That makes the band 0.27 eV wide at half its height in the cold, and 0.47 eV at 300 K. The two states' parabolas cross 0.60 eV up, which is the classical barrier to capture without light. Any error in HSE06's gap passes into these energies. This capture is at the level (0/−1), 2.07 eV above the valence-band top and 1.35 eV below the conduction-band bottom. That isn't among the levels above, since the state at a charge of 0 misses being stable by 0.22 eV where it comes nearest. In that state, with one unpaired electron and 73% of the atoms' spin on two Sn, its 4 nearest Sn (at first 3.09 Å away) move by up to 0.1 Å outwards and 0.7 Å inwards, and its 8 nearest Cl (at first 3.58 to 3.75 Å away) move by up to 0.3 Å inwards. Stiff modes rule the phonons' mean energy, so the Huang–Rhys factor is a lower bound. In our tests in GaN, this method's emission peaks were 0.15 to 0.9 eV too low.", "At a charge of 0 at least one starting structure didn't settle, or rearranged the whole cell, and is left out.", "Br₂ and Cl₂ are taken as no richer than at 1000 K and 1 bar, and all else is at 0 K. With the Fermi level less than 1.34 eV above the valence-band top, or less than 0.19 eV below the conduction-band bottom, its energy is below zero, so it would form until it had pushed the Fermi level back.", "Only the nearest neighbours are listed, so longer bonds may be left out. HSE06 often makes so wide a gap too narrow, by a few tenths of an eV or, in the widest, by over 2 eV, so levels may lie further from one edge or both than is given, and one just inside the true gap may be missed. The edges' error also passes into the formation energies of charged states, and of those with a shallow or localised carrier."]}, "run_times": {"this_property": ["Our DFT code, r²SCAN single point, 2 runs (8 atoms): 8 s (54 k-points) and 14 s (240 k-points) on 4 vCPUs (Intel Xeon).", "Our DFT code, r²SCAN single point with band energies, 3 runs (8 atoms): from 4 s (54 k-points, bands at 11 k-points) to 9 s (54 k-points, bands at 105 k-points) on 4 vCPUs, summing to 21 s.", "Our DFT code, HSE06 single point with band energies (8 atoms, 54 k-points, bands at 5 k-points): 39 s on 16 vCPUs (AMD EPYC).", "Our DFT code, r²SCAN DFPT Γ-point phonons, permittivity and Born charges with their ground state (8 atoms, 108 k-points, further k-points of its own for the field's response): 31 s on 16 vCPUs (Intel Xeon).", "pydefect, finite-size charge corrections, 7 runs: 2 to 3 s each on 4 vCPUs (Intel Xeon), summing to 16 s.", "Its runs, timed or not, include those on the perfect crystal, and any on an element, but not those behind its hull of competing phases."]}}